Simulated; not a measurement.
{"formula": "C10H14B2Cl4MnN2O4", "space_group": "P-1", "property": "altermagnetism and spin splitting", "method": {"name": "r²SCAN+rVV10", "program": "dft", "known_error": "Its classing of a given order agreed with a second analysis for all 137 antiferromagnets in our tests, so it is as sure as the calculated order and structure."}, "notes": ["These values belong to the calculated collinear order, which may well not be the real one, and another order would have others.", "In the calculated order, spins are opposed in half of the Mn–Mn pairs at 3.68 Å. The real crystal's pattern can be another.", "The remaining notes are on the crystal's structure and ground state.", "Without a U, the gap in r²SCAN+rVV10 of a compound with moments on an open d shell can be several times too narrow.", "r²SCAN+rVV10 can choose the wrong magnetic order, or give one to a crystal that really has none."], "structure": {"cell": {"a": 3.678, "b": 7.844, "c": 13.992, "alpha": 84.79, "beta": 81.95, "gamma": 79.9}, "sites": [["N", "2i", 0.4796, 0.3816, 0.7826], ["H", "2i", 0.0509, 0.0438, 0.309], ["H", "2i", 0.1118, 0.1102, 0.5451], ["H", "2i", 0.3057, 0.5137, 0.4508], ["H", "2i", 0.325, 0.2258, 0.2009], ["H", "2i", 0.4069, 0.2774, 0.827], ["H", "2i", 0.5075, 0.7559, 0.3369], ["H", "2i", 0.4759, 0.5213, 0.9006], ["Mn", "1a", 0, 0, 0], ["B", "2i", 0.1855, 0.1925, 0.4078], ["C", "2i", 0.303, 0.3469, 0.3361], ["C", "2i", 0.356, 0.499, 0.3738], ["C", "2i", 0.3605, 0.3386, 0.2357], ["C", "2i", 0.4639, 0.6345, 0.3131], ["C", "2i", 0.4725, 0.4767, 0.1774], ["O", "2i", 0.0682, 0.0524, 0.3782], ["O", "2i", 0.2005, 0.2055, 0.5029], ["Cl", "2i", 0.0913, 0.0398, 0.8148], ["Cl", "2i", 0.397, 0.2248, 0.0029]], "relaxed_in": "r²SCAN+rVV10", "starting_structure": "a measured one from the Crystallography Open Database"}, "values": {"is_altermagnet": false, "largest_spin_moment_within_a_sphere_μB": 4.42}, "ground_state": {"method": "r²SCAN+rVV10", "program": "dft", "energy_above_hull_meV_per_atom": 183, "magnetic_order": "antiferromagnetic"}, "notes_on_the_results": {"notes": ["It isn't an altermagnet, since a translation takes one spin's atoms to the other's, which makes the two spins' bands the same at every k-point. None of the orders that were searched is one."]}}